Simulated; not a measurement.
{"formula": "Li2CN2", "space_group": "I4/mmm", "property": "electric field gradients and quadrupole couplings", "method": {"name": "r²SCAN", "program": "dft", "known_error": "In our tests on 74 crystals, 83 quadrupole couplings of various elements lay typically 10% from the measured ones, and within 25% four times in five, though small ones can be far off."}, "notes": ["The gradients are for atoms at rest. Vzz is the tensor's principal value of largest size. A coupling is the size of eQVzz/h, for the isotope's tabulated quadrupole moment Q (Stone, IAEA, INDC(NDS)-0833, 2021).", "The remaining notes are on the crystal's structure and ground state.", "The gap in r²SCAN is typically 20 to 30% too narrow, by our tests."], "caution": "The crystal's structure or ground state is in some doubt; see the notes after the results.", "values": {"sites": {"Li": {"Vzz_1e21_V_per_m2": 0.085, "asymmetry": 0.0, "isotope": "7Li", "quadrupole_coupling_size_MHz": 0.082, "highest_NQR_line_MHz": 0.041}, "C": {"Vzz_1e21_V_per_m2": -4.47, "asymmetry": 0.0}, "N": {"Vzz_1e21_V_per_m2": 1.77, "asymmetry": 0.0, "Vzz_axis": "along c (towards a neighbouring C)", "isotope": "14N", "quadrupole_coupling_size_MHz": 0.876, "highest_NQR_line_MHz": 0.657}}}, "structure": {"cell": {"a": 3.656, "c": 8.705}, "sites": [["Li", "4d", 0, 0.5, 0.25], ["C", "2a", 0, 0, 0], ["N", "4e", 0, 0, 0.141]], "relaxed_in": "r²SCAN", "starting_structure": "a measured one from the Crystallography Open Database"}, "ground_state": {"method": "r²SCAN", "program": "dft", "energy_above_hull_meV_per_atom": 0, "magnetic_order": "none"}, "notes_on_the_results": {"notes": ["By Löwdin's projections, N's p orbital along the axis of Vzz holds 1.39 electrons, and the two across it 1.49 each on average. These counts move charge from anions to cations, so they compare only between sites with like neighbours, and to about 0.03 electron. In our tests an imbalance of under 0.2 electron followed the gradient poorly.", "The remaining notes are on the crystal's structure and ground state.", "Learned potentials relaxed some other structures of this formula and put them higher, and DFT didn't calculate them, so one may still be lower."]}, "run_times": {"this_property": ["r²SCAN single point with electric field gradients (5 atoms, 600 k-points): 3 s on 4 vCPUs (AMD EPYC).", "r²SCAN single point (5 atoms, 600 k-points): 3 s on 4 vCPUs (AMD EPYC).", "Together these used 24 vCPU-seconds."]}}